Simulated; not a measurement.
{"formula": "ScNi4Sb", "space_group": "F-43m", "property": "relaxed structure and formation energy", "method": {"name": "r²SCAN", "program": "dft", "known_error": "On magnetic metals in our tests, it missed measured formation enthalpies by 0.08 eV per atom and volumes by 2% on average. Its competing phases and elements may have used any of our builds. Put on one zero, their energies agreed within 0.13 meV per atom in nine of ten, but about one magnetic run in fifty ended in another state."}, "notes": ["A learned potential took the relaxation's first steps, and DFT finished it. No distortion of lower symmetry was looked for, except any that an order of spins or orbitals brings, so the crystal may be unstable against one.", "The values with spin–orbit coupling rest on a further run, with no atom moved and the spins started along c. All the others leave it out.", "The hull is built from a list of measured and predicted phases of these elements, in the same method. Most of those were relaxed by a learned potential and then loosely by DFT, which in a few left the potential's cell as it was.", "In our tests the cohesive energies of 22 transition metals missed by 0.4 eV per atom on average, and a compound carries its elements' errors in proportion.", "The states at the Fermi level are averaged over about 0.1 eV.", "The formation energy is relative to hcp Sc (ferromagnetic in r²SCAN, unlike the real metal; the moments lower that metal by about 40 meV per Sc atom), ferromagnetic fcc Ni and rhombohedral Sb.", "Our list of phases has no other structure of this formula, so none was compared."], "caution": "Some of these results are doubtful; see the notes after them.", "values": {"formation_energy_eV_per_atom": -0.341, "energy_above_hull_meV_per_atom": 152, "cohesive_energy_eV_per_atom": 4.54, "band_gap_eV": 0.0, "states_at_fermi_level_per_eV_per_atom": 0.56, "unenhanced_sommerfeld_coefficient_mJ_per_K2_per_mol_of_atoms": 1.31, "density_g_per_cm3": 8.3, "volume_Å3_per_atom": 13.38, "magnetic_order": "antiferromagnetic", "kind_of_order_is_decided_in_this_method": false, "net_moment_μB_per_formula_unit": 0.0, "formation_energy_with_spin_orbit_eV_per_atom": -0.338, "band_gap_with_spin_orbit_eV": 0.0, "states_at_fermi_level_with_spin_orbit_per_eV_per_atom": 0.57, "dimensions_of_bonding": 3, "is_polar": false, "nearest_neighbours_Å": {"Ni–Ni": 2.41, "Ni–Sb": 2.84, "Sc–Ni": 2.84}, "neighbours": {"Sc": "12 Ni at 2.84 Å and 4 Sb at 2.97 Å", "Ni": "6 Ni (3 at 2.41 and 3 at 2.43 Å), 3 Sc at 2.84 Å and 3 Sb at 2.84 Å [icosahedron]", "Sb": "12 Ni at 2.84 Å and 4 Sc at 2.97 Å"}, "lowest_mixture_of_other_formulas": [{"formula": "ScNiSb", "space_group": "F-43m", "share_of_atoms": 0.5, "formation_energy_eV_per_atom": -0.986, "structure_is_from": "the Materials Project"}, {"formula": "Ni", "share_of_atoms": 0.5}], "energy_above_that_mixture_meV_per_atom": 152}, "structure": {"cell": {"a": 6.848}, "sites": [["Sc", "4a", 0, 0, 0], ["Ni", "16e", 0.6254, 0.6254, 0.6254], ["Sb", "4c", 0.25, 0.25, 0.25]], "relaxed_in": "r²SCAN", "before_relaxation": {"source": "a calculated one from the Alexandria database", "space_group": "F-43m", "cell": {"a": 6.919}, "sites": [["Sc", "4a", 0, 0, 0], ["Ni", "16e", 0.6256, 0.6256, 0.6256], ["Sb", "4c", 0.25, 0.25, 0.25]]}}, "notes_on_the_results": {"notes": ["The magnetic order is undecided, since the lowest states are too close to rank with confidence. DFT often gives a metal weak moments that the real one lacks, so this one's may not be real.", "In its magnetic order, a distortion strains the crystal by up to 0.3%, which is averaged out in the structure that is given."]}, "run_times": {"relaxation_and_ground_state": ["The learned potential PET-OMat, first guess at the structure, which DFT may not use (6 atoms): 7 s on 4 vCPUs (AMD EPYC).", "r²SCAN single point, 13 runs: from 5 s (6 atoms, 432 k-points, light settings) to 58 s (12 atoms, 216 k-points, spin-polarised, light settings) on 4 vCPUs (AMD EPYC), summing to 5.4 min.", "r²SCAN single point (12 atoms, 500 k-points, spin-polarised): 14 s on 16 vCPUs (AMD EPYC).", "r²SCAN relaxation, 2 runs (6 atoms, 8×8×8 k-mesh, spin-polarised): 19 s (5 steps) and 27 s (4 steps) on 4 vCPUs (AMD EPYC).", "r²SCAN relaxation (12 atoms, 500 k-points, spin-polarised, 4 steps): 20 s on 16 vCPUs (AMD EPYC).", "r²SCAN single point with band energies (12 atoms, 500 k-points, bands at 154 k-points, spin-polarised): 42 s on 16 vCPUs (AMD EPYC).", "r²SCAN single point with density of states (12 atoms, 108 k-points, 864-point k-mesh for the density of states, spin-polarised): 19 s on 16 vCPUs (AMD EPYC).", "r²SCAN+SOC single point with density of states (12 atoms, 108 k-points, 864-point k-mesh for the density of states): 1.9 min on 16 vCPUs (AMD EPYC).", "Together these used 81 vCPU-minutes."]}}